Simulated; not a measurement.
{"formula": "KH", "space_group": "Fm-3m", "property": "the cohesive energy", "method": {"name": "diffusion Monte Carlo on cohesion, starting from the crystal as relaxed in r²SCAN", "program": "QMCPACK 4.4.0; Quantum ESPRESSO 7.5", "as_run": ["QMCPACK calculated the energy by diffusion Monte Carlo, with the nodes of LDA's orbitals, for the structure that r²SCAN relaxed, and moved no atom."], "by_quantity": ["cohesive energy: diffusion Monte Carlo"], "in_general": "Fixed-node diffusion Monte Carlo on LDA's orbitals with ccECP pseudopotentials, extrapolated from two supercells and two time steps, without vibrations or spin–orbit coupling. In our tests this set-up missed twelve simple crystals' measurements without zero-point energy (Goldzak et al., 2022) by 0.05 eV per atom on average and 0.12 at most. r²SCAN's average was 0.06. This set-up missed some compounds of Ti or later groups' metals by up to 0.8. Quantum ESPRESSO gives the crystal's orbitals and size corrections, and QMCPACK its energy. The free atoms are QMCPACK's on PySCF's orbitals, or PySCF's alone for H, Li, Be, Na and Mg. Our own scripts extrapolate the energies.", "caveats": ["The error is that of the walks' statistics and of the extrapolation from two supercells to an endless crystal, with an allowance for the fixed nodes and the pseudopotentials. That allowance, 0.06 eV per atom, mostly cancels between two forms of one formula. But a run scatters by about 0.02, or about its statistical error where that is larger, and such scatter doesn't cancel."]}, "notes": ["QMCPACK calculated the energy by diffusion Monte Carlo, with the nodes of LDA's orbitals, for the structure that r²SCAN relaxed, and moved no atom.", "The error is that of the walks' statistics and of the extrapolation from two supercells to an endless crystal, with an allowance for the fixed nodes and the pseudopotentials. That allowance, 0.06 eV per atom, mostly cancels between two forms of one formula. But a run scatters by about 0.02, or about its statistical error where that is larger, and such scatter doesn't cancel. The statistical error is a chosen aim, which longer walks would lower."], "values": {"cohesive_energy_by_diffusion_Monte_Carlo_in_eV_per_atom": 1.91, "correction_by_diffusion_Monte_Carlo_to_the_cohesive_energy_in_eV_per_atom": 0.03}, "structure": {"cell": {"a": 5.658}, "sites": [["K", "4a", 0, 0, 0], ["H", "4b", 0.5, 0.5, 0.5]], "relaxed_in": "r²SCAN", "starting_structure": "a measured one from the Crystallography Open Database"}, "notes_on_the_results": {"notes": ["Cohesive energy by diffusion Monte Carlo: 1.91 ± 0.07 eV per atom, from free atoms with the same pseudopotentials, without zero-point motion.", "r²SCAN itself gives 1.88 eV per atom, so the correction by diffusion Monte Carlo is 0.03 ± 0.07.", "The walks were in supercells of 12 and 54 atoms at a time step of 0.025 Ha⁻¹, and in the smaller at 0.05 too. Their cohesive energies were first corrected in LDA, by +0.004 and +0.001 eV per atom for their k-points, and by −0.387 and −0.086 for their size, after Kwee, Zhang and Krakauer (2008). The extrapolation to an endless crystal then changes the larger's by +0.027, and that to no time step by −0.014. The walks' statistics alone give an error of 0.014."], "on_the_method": {"uncertainty_of_the_calculation": {"cohesive energy": "0.07 eV per atom"}}}, "run_times": {"this_calculation": ["Quantum ESPRESSO, LDA ground states without and with the KZK finite-size correction (2 atoms, 288 k-points, 220 Ry cutoff): 22 s on 16 vCPUs (Intel Xeon)."]}}